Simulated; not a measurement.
{"formula": "SrFeIrO6", "space_group": "P312", "property": "dielectric response", "method": {"name": "r²SCAN+U (U = 2.5 eV on Fe) finite displacements for the vibrations and the Born charges, by forces and Berry phases, and PBEsol+U (U = 3.5 eV on Fe and 2.5 eV on Ir) perturbation theory for the electronic permittivity, at 0 K, in its magnetic order and averaged over that order's domains", "program": "dft", "known_error": "In our tests on magnetic insulators, nearly all with a U, PBEsol's electronic permittivity on its own structures was typically 17% above the measured one (17 crystals, whose mean errors ran from 5 to 40%), and in CrN, where it stood in as it does here, both permittivities were about 35% above those of one measured film, but no tested crystal had a moment on a 4d or 5d metal."}, "notes": ["The indices and the reflectance, at normal incidence, hold well below the gap and above the vibrations, and the polarisability is by Clausius and Mossotti's relation. A single permittivity is a mean over directions, and the single index and the reflectance follow from the mean electronic permittivity. The principal indices are listed lowest first, and the birefringence is their spread.", "Tensors have x along a and y in the plane of a and b, and a Born tensor is that of the atom at its site's listed position, with a row for each direction of the field.", "The listed frequencies are harmonic, at Γ and transverse, with each degenerate set given once. Stability away from Γ wasn't calculated.", "The static permittivity is for a cell that keeps its shape, so it leaves out any part from a piezoelectric strain.", "The values leave out spin–orbit coupling.", "The remaining notes are on the crystal's structure and ground state.", "With spin–orbit coupling a gap in r²SCAN+U is usually too narrow, so it needn't be nearer the real one than the gap without.", "The magnetic orders were compared without spin–orbit coupling, which is strong on Ir, and can change which is lowest.", "r²SCAN+U can choose the wrong magnetic order, or give one to a crystal that really has none."], "caution": "Some of these results are doubtful; see the notes after them.", "values": {"static_permittivity": 26.2, "electronic_permittivity": 12.0, "ionic_permittivity": 14.2, "refractive_index": 3.46, "principal_refractive_indices": [2.405, 3.882, 3.882], "birefringence": 1.477, "reflectance_below_the_gap": 0.304, "electronic_polarisability_Å3_per_formula_unit": 23.0, "static_permittivity_tensor": [[33.8, 0, 0], [0, 33.8, 0], [0, 0, 10.8]], "electronic_permittivity_tensor": [[15.1, 0, 0], [0, 15.1, 0], [0, 0, 5.78]], "born_charges_e": [{"site": "Sr", "mean": 2.95, "tensor": [[2.5, 0, 0], [0, 2.5, 0], [0, 0, 3.85]]}, {"site": "Fe", "mean": 4.4, "tensor": [[6.2, 0, 0], [0, 6.2, 0], [0, 0, 0.8]]}, {"site": "Ir", "mean": 6.11, "tensor": [[7.65, 0, 0], [0, 7.65, 0], [0, 0, 3.03]]}, {"site": "O", "mean": -2.24, "tensor": [[-1.29, -0.13, 0.46], [-0.11, -4.16, 0.06], [0.52, 0.33, -1.28]]}], "infrared_active_frequencies_cm-1": [121, 137, 156, 207, 248, 252, 306, 404, 431, 483, 579, 612, 635], "permittivity_that_each_adds": [2.48, 1.15, 0.16, 0.58, 0.08, 4.53, 0.45, 0.38, 3.92, 0.03, 0.08, 0.25, 0.1], "other_optical_frequencies_cm-1": [296, 529, 707], "highest_polar_longitudinal_frequency_cm-1": 653}, "structure": {"cell": {"a": 5.121, "c": 5.391}, "sites": [["Sr", "1a", 0, 0, 0], ["Fe", "1d", "1/3", "2/3", 0.5], ["Ir", "1f", "2/3", "1/3", 0.5], ["O", "6l", 0.3757, 0.0045, 0.6978]], "relaxed_in": "r²SCAN+U (U = 2.5 eV on Fe)", "starting_structure": "a calculated one from the Alexandria database"}, "ground_state": {"method": "r²SCAN+U", "program": "dft", "energy_above_hull_meV_per_atom": 46, "magnetic_order": "antiferromagnetic", "kind_of_order_is_decided_in_this_method": false}, "notes_on_the_results": {"notes": ["Perturbation theory here doesn't take r²SCAN with spin, so the electronic permittivity is PBEsol+U's, on the same structure. HSE06 gave no electronic permittivity. The electrons settled in another magnetic state. So PBEsol stood in for HSE06, with a U of 3.5 eV on Fe and 2.5 eV on Ir. In our tests PBEsol+U's value was 8 to 34% above HSE06's in seven magnets, and 81% in one with a narrow gap, so it doesn't compare well with another crystal's in HSE06.", "Of the 14.2 that the ions add to the mean permittivity, 4.53 comes from the vibration at 252 cm⁻¹ (kinetic energy 84% O and 13% Ir), 3.92 from that at 431 cm⁻¹ (88% O) and 2.48 from that at 121 cm⁻¹ (78% Sr and 11% Ir). The polar vibrations' mean frequency, weighted by what each adds and taken over inverse squares, is 201 cm⁻¹.", "The lowest optical vibration's kinetic energy is 78% Sr and 11% Ir, and the highest one's 100% O.", "With so narrow a gap the electronic permittivity can be far off.", "For comparison, the crystal was relaxed again and calculated wholly in PBEsol, with a U of 3.5 eV on Fe and 2.5 eV on Ir. Its volume there is 1.2% smaller, and its space group is C2. Its gap on the k-mesh is then 0.37 eV. That gives a mean electronic permittivity of 11.95 and a static one of 37.7, with the lowest vibration at 117 cm⁻¹. That relaxation, and any run in PBEsol with phonons or Berry phases, count in this record's times, but not in its values.", "The remaining notes are on the crystal's structure and ground state.", "The magnetic order is undecided, since the states that were compared may fill their orbitals differently.", "In its magnetic order, a distortion strains the crystal by up to 2.0% and shifts atoms by up to 0.09 Å, which is averaged out in the structure that is given.", "The crystal has moments on Ir, which has no U, and in our tests on such compounds the gap in r²SCAN+U was typically a third of HSE06's."]}, "run_times": {"this_property": ["r²SCAN+U finite-difference Γ-point phonons with their ground state (18 atoms, 150 k-points, spin-polarised): 9.2 min on 16 vCPUs (AMD EPYC).", "r²SCAN+U single point with Berry-phase polarisation, 28 runs (18 atoms, 175 k-points, spin-polarised): 16 to 56 s each on 16 vCPUs, summing to 19 min.", "HSE06 single point (18 atoms, 36 k-points, spin-polarised): 20 min on 16 vCPUs (AMD EPYC).", "HSE06 DFPT permittivity and Born charges with their ground state (18 atoms, 36 k-points, further k-points of its own for the field's response, spin-polarised): 6.4 min on 32 vCPUs (AMD EPYC).", "PBEsol+U single point, 18 runs (18 atoms, spin-polarised): from 9 s (24 k-points, light settings) to 21 s (36 k-points) on 4 vCPUs (AMD EPYC), summing to 4.4 min.", "PBEsol+U single point, 3 runs (18 atoms, spin-polarised): from 14 s (150 k-points) to 24 s (192 k-points) on 16 vCPUs (AMD EPYC), summing to 52 s.", "PBEsol+U search for the lowest filling of the orbitals, 3 runs (18 atoms, 12 k-points, spin-polarised, light settings): 7 to 27 s each on 4 vCPUs (AMD EPYC), summing to 46 s.", "PBEsol+U single point with band energies, 6 runs (18 atoms, 150 k-points, spin-polarised): from 16 s (bands at 30 k-points) to 41 s (bands at 162 k-points) on 16 vCPUs (AMD EPYC), summing to 2.6 min.", "PBEsol+U DFPT permittivity and Born charges with their ground state (18 atoms, 150 k-points, further k-points of its own for the field's response, spin-polarised): 91 s on 16 vCPUs (AMD EPYC).", "PBEsol+U relaxation (18 atoms, 90 k-points, spin-polarised, 9 steps): 26 s on 16 vCPUs (AMD EPYC).", "PBEsol+U DFPT Γ-point phonons, permittivity and Born charges with their ground state (18 atoms, 150 k-points, further k-points of its own for the field's response, spin-polarised): 4.0 min on 16 vCPUs (AMD EPYC).", "Together these used 19 vCPU-hours."]}}